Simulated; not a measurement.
{"formula": "Ti3Cr2Ga6", "space_group": "Pmmn", "property": "relaxed structure and formation energy", "method": {"name": "r²SCAN", "program": "dft", "known_error": "On magnetic metals in our tests, it missed measured formation enthalpies by 0.08 eV per atom and volumes by 2% on average. Its competing phases and elements may have used any of our builds. Put on one zero, their energies agreed within 0.13 meV per atom in nine of ten, but about one magnetic run in fifty ended in another state."}, "notes": ["A learned potential took the relaxation's first steps, and DFT finished it. No distortion of lower symmetry was looked for, except any that an order of spins or orbitals brings, so the crystal may be unstable against one.", "The hull is built from a list of measured and predicted phases of these elements, in the same method. Most of those were relaxed by a learned potential and then loosely by DFT, which in a few left the potential's cell as it was.", "In our tests the cohesive energies of 22 transition metals missed by 0.4 eV per atom on average, and a compound carries its elements' errors in proportion.", "The states at the Fermi level are averaged over about 0.1 eV.", "A label such as Ti1 counts that element's sites, in the structure's order.", "Our list of phases has no other structure of this formula, so none was compared.", "r²SCAN puts the magnetic metals Cr, Fe and Co too low in energy beside many of their compounds, so one that has been made can seem unstable, most of all where that element is among its competing phases. In our tests, the formation energies of CoSb, Co₂P, Zr₂Co, HfCo₂, FeGe, FeSi and Cr₃Si lay about 0.1 to 0.2 eV per atom above measured ones, but those of Pt's alloys with Cr or Fe (CrPt₃, FePt, FePt₃ and Fe₃Pt) lay about as far below.", "r²SCAN can give a metal moments that are too large, or that the real one lacks, and can choose the wrong order."], "structure": {"origin_choice": 2, "cell": {"a": 5.247, "b": 8.538, "c": 7.566}, "sites": [["Ti", "2a", 0.25, 0.25, 0.2223], ["Ti", "4e", 0.25, 0.526, 0.6427], ["Cr", "4c", 0, 0, 0], ["Ga", "2a", 0.25, 0.25, 0.8667], ["Ga", "2b", 0.25, 0.75, 0.9054], ["Ga", "4e", 0.25, 0.5502, 0.2825], ["Ga", "4f", 0.0079, 0.25, 0.5332]], "relaxed_in": "r²SCAN", "before_relaxation": {"source": "a guess, made by putting other elements into a known structure and scaling its cell", "space_group": "Pmmn", "origin_choice": 2, "cell": {"a": 5.188, "b": 8.527, "c": 7.538}, "sites": [["Ti", "2a", 0.25, 0.25, 0.2144], ["Ti", "4e", 0.25, 0.5299, 0.6555], ["Cr", "4c", 0, 0, 0], ["Ga", "2a", 0.25, 0.25, 0.8658], ["Ga", "2b", 0.25, 0.75, 0.9374], ["Ga", "4e", 0.25, 0.5625, 0.2668], ["Ga", "4f", 0.0104, 0.25, 0.539]]}}, "values": {"formation_energy_eV_per_atom": -0.363, "energy_above_hull_meV_per_atom": 32, "cohesive_energy_eV_per_atom": 3.82, "band_gap_eV": 0.0, "states_at_fermi_level_per_eV_per_atom": 0.67, "unenhanced_sommerfeld_coefficient_mJ_per_K2_per_mol_of_atoms": 1.58, "density_g_per_cm3": 6.53, "volume_Å3_per_atom": 15.41, "magnetic_order": "antiferromagnetic", "kind_of_order_is_decided_in_this_method": true, "net_moment_μB_per_formula_unit": 0.0, "dimensions_of_bonding": 3, "is_polar": false, "nearest_neighbours_Å": {"Cr–Ga": 2.54, "Ga–Ga": 2.54, "Ti–Ga": 2.6}, "neighbours": {"Ti1": "7 Ga at 2.60 to 2.80 Å, 4 Cr at 3.02 Å and 4 Ti at 3.40 Å", "Ti2": "9 Ga at 2.69 to 2.90 Å, 2 Cr at 3.01 Å and 4 Ti (2 at 3.40 and 2 at 3.43 Å)", "Cr": "6 Ga (2 at 2.54, 2 at 2.61 and 2 at 2.70 Å), 2 Cr at 2.62 Å and 4 Ti (2 at 3.01 and 2 at 3.02 Å) [distorted icosahedron]", "Ga1": "3 Ti (1 at 2.69 and 2 at 2.90 Å), 4 Cr at 2.70 Å and 8 Ga (2 at 2.83, 2 at 3.14 and 4 at 3.33 Å)", "Ga2": "4 Cr at 2.61 Å, 4 Ti (2 at 2.76 and 2 at 2.80 Å) and 4 Ga (2 at 3.14 and 2 at 3.32 Å)", "Ga3": "2 Cr at 2.54 Å, 8 Ga (2 at 2.59 and 6 at 3.32 to 3.43 Å) and 4 Ti (1 at 2.60, 1 at 2.73 and 2 at 2.76 Å)", "Ga4": "5 Ga at 2.54 to 2.83 Å and 5 Ti (1 at 2.67, 2 at 2.69 and 2 at 2.80 Å)"}, "lowest_mixture_of_other_formulas": [{"formula": "TiGa2", "space_group": "I4_1/amd", "share_of_atoms": 0.818, "formation_energy_eV_per_atom": -0.483, "structure_is_from": "the Materials Project"}, {"formula": "Cr", "share_of_atoms": 0.182}], "energy_above_that_mixture_meV_per_atom": 32}, "notes_on_the_results": {"notes": ["The formation energy is relative to ω-Ti (lower in r²SCAN than its usual form), antiferromagnetic bcc Cr and α-Ga."]}, "run_times": {"relaxation_and_ground_state": ["The learned potential PET-OMat, first guess at the structure, which DFT may not use (22 atoms): 9 s on 4 vCPUs (Intel Xeon).", "r²SCAN single point, 2 runs (22 atoms, 45 k-points, spin-polarised): 29 to 30 s each on 4 vCPUs (AMD EPYC).", "r²SCAN single point, 39 runs: from 11 s (22 atoms, 144 k-points, light settings) to 2.7 min (44 atoms, 72 k-points, spin-polarised, light settings) on 16 vCPUs (Intel Xeon), summing to 37 min.", "r²SCAN relaxation, 6 runs (spin-polarised): from 33 s (22 atoms, 120 k-points, 5 steps) to 2.5 min (44 atoms, 60 k-points, 6 steps) on 16 vCPUs (Intel Xeon), summing to 7.4 min.", "r²SCAN single point, 4 runs (22 atoms, 144 k-points, spin-polarised, light settings): 49 to 77 s each on 16 vCPUs (Intel Xeon), summing to 4.2 min.", "r²SCAN single point with band energies (22 atoms, 280 k-points, bands at 217 k-points, spin-polarised): 2.8 min on 16 vCPUs (Intel Xeon).", "Together these used 14 vCPU-hours."]}}